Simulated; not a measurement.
{"material": "AgMg(110) on SnO₂(110) (rutile structure)", "family": "metal films on ceramics with which they would react", "design": {"metal": "AgMg(110)", "substrate": "SnO2(110)"}, "interface": "AgMg(110) on SnO₂(110) (rutile structure)", "metal_structure": "caesium chloride", "model": "A clean film on a clean face, at 0 K. It is strained to a common cell with at least six of its atoms to a layer, and never to a smaller one or a multiple of that, even where the two lattices match, so it usually meets the face at many different sites. The work of adhesion is the work to part them, or twice the metal's surface energy if that is less. The contact angle follows from it by the Young–Dupré equation.", "method": "r²SCAN+rVV10 with PAW at 450 eV, in the DFT code. The learned potential PET-MAD searched for the face's reconstruction and the film's placing, and DFT relaxed the lowest that it found, with the ceramic's lower half held and the film's outer layers rigid. There is no dipole correction. Each material's crystal and surface energy, and an insulator's band edges, were calculated once beforehand, and aren't among this design's timed runs.", "check_against_measurements": {"summary": "This method failed its check. On 45 pairs that would react, changes in the work of adhesion were 1.3 J/m² from those of liquid drops, mostly read at second hand, where 0.45 was allowed and predicting none gives 0.94. Under half of the large changes had the right sign. The drops' works were divided by 0.78, for temperature. A real drop lies on the products of its reaction, while this film lies on the unreacted crystal. The angle was not scored, and the height and any barrier are unchecked.", "properties": {}}, "warnings": ["A barrier below about 1 eV may be no barrier at all, since r²SCAN's Fermi level stops near its own conduction edge, which lies up to 0.8 eV below HSE06's.", "The film is perfectly ordered, and none of its elements is let gather at a face. Its contact angle is only formal."], "caution": "Some of these results are doubtful; see the notes after them.", "work_of_adhesion_J_per_m2": 2.01, "work_to_part_J_per_m2": 2.01, "work_to_part_before_sides_relax_J_per_m2": 3.3, "work_to_part_by_PET_MAD_J_per_m2": 1.68, "given_back_as_sides_relax_J_per_m2": {"film": 0.23, "ceramic": 1.07}, "contact_angle_degrees": 32, "metal_surface_energy_J_per_m2": 1.09, "ceramic_surface_energy_mean_of_both_faces_J_per_m2": 1.61, "first_layer_above_highest_ceramic_atom_angstrom": 1.38, "first_layer_to_nearest_ceramic_atom": {"Ag–O": {"least_angstrom": 2.16, "mean_angstrom": 2.87, "film_atoms": 4, "film_atoms_near_the_least": 1, "near_means_within_angstrom": 0.35}, "Ag–Sn": {"least_angstrom": 2.78, "mean_angstrom": 3.26, "film_atoms": 4, "film_atoms_near_the_least": 1, "near_means_within_angstrom": 0.35}, "Mg–O": {"least_angstrom": 2.09, "mean_angstrom": 2.09, "film_atoms": 4, "film_atoms_near_the_least": 4, "near_means_within_angstrom": 0.35}, "Mg–Sn": {"least_angstrom": 3.06, "mean_angstrom": 3.08, "film_atoms": 4, "film_atoms_near_the_least": 4, "near_means_within_angstrom": 0.35}}, "in_the_top_angstrom_of_a_cell_of_the_bare_face": "1 O", "area_angstrom2": 64.4, "film_principal_strains": [0.0316, 0.0208], "angle_as_laid_between_film_shortest_in_plane_bond_and_face_shortest_repeat_degrees": 35.0, "k_mesh": [4, 3, 1], "electron_barrier_with_HSE06_edges_eV": -0.7, "ceramic_HSE06_gap_on_its_mesh_eV": 2.92, "barrier_range_over_the_middle_atoms_eV": 0.92, "barrier_definition": "The bulk's HSE06 conduction edge, lined up on the electrostatic potential at the slab's middle atoms, less the slab's r²SCAN+rVV10 Fermi level. The range is the span of those atoms' line-ups. That span is between single sites of a thin, relaxed slab, and isn't the mean's error. In 173 test designs the innermost atoms alone moved the mean by at most about 0.25 eV.", "bulk_HSE06_and_r2SCAN_edges_seconds_on_16_CPUs": 33, "crystals": ["AgMg is indexed in Pm-3m, with a = 3.288 Å, as DFT relaxed it. It started from the Crystallography Open Database's entry 1509456, which PET-MAD relaxed first."], "structure_relaxed_by_PET_MAD": {"cell_angstrom": [[-6.712, 0.0, 0.0], [0.0, -9.592, 0.0], [0.0, 0.0, 28.867]], "elements": ["O", "O", "O", "Sn", "Sn", "Sn", "Sn", "Sn", "Sn", "O", "O", "O", "O", "O", "O", "O", "O", "O", "O", "O", "O", "Sn", "Sn", "Sn", "Sn", "Sn", "Sn", "O", "O", "O", "O", "O", "O", "O", "O", "O", "O", "O", "O", "Sn", "Sn", "Sn", "Sn", "Sn", "Sn", "O", "O", "O", "O", "O", "O", "O", "O", "O", "Mg", "Mg", "Mg", "Mg", "Ag", "Ag", "Ag", "Ag", "Mg", "Mg", "Mg", "Mg", "Ag", "Ag", "Ag", "Ag", "Mg", "Mg", "Mg", "Mg", "Ag", "Ag", "Ag", "Ag", "Mg", "Mg", "Mg", "Mg", "Ag", "Ag", "Ag", "Ag"], "positions_angstrom": [[-3.357, -6.395, 5.5], [-3.357, -3.197, 5.5], [-3.357, 0.0, 5.5], [-0.0, -6.395, 6.886], [-0.0, -3.198, 6.886], [-0.0, -0.0, 6.886], [-3.356, -4.796, 6.672], [-3.356, -1.599, 6.672], [-3.356, -7.994, 6.672], [-5.468, -4.796, 6.657], [-5.468, -1.599, 6.657], [-5.468, -7.994, 6.657], [-1.244, -4.796, 6.657], [-1.244, -1.599, 6.657], [-1.244, -7.994, 6.657], [-3.355, -6.395, 8.12], [-3.355, -3.198, 8.12], [-3.355, -0.0, 8.12], [-0.0, -6.395, 8.879], [-0.0, -3.197, 8.879], [-0.0, 0.0, 8.879], [-3.356, -6.395, 10.178], [-3.356, -3.197, 10.178], [-3.356, 0.0, 10.178], [0.0, -4.796, 10.178], [0.0, -1.599, 10.178], [0.0, -7.994, 10.178], [-2.052, -4.796, 10.178], [-2.052, -1.599, 10.178], [-2.052, -7.994, 10.178], [-4.66, -4.796, 10.178], [-4.66, -1.599, 10.178], [-4.66, -7.994, 10.178], [0.0, -6.425, 11.524], [-0.002, -3.167, 11.513], [0.002, -0.005, 11.659], [-3.356, -6.402, 12.233], [-3.354, -3.184, 12.234], [-3.351, -0.003, 12.184], [0.005, -6.316, 13.573], [0.002, -3.272, 13.547], [0.002, 0.002, 13.844], [-3.354, -4.795, 13.529], [-3.352, -1.585, 13.43], [-3.349, -8.008, 13.421], [-5.33, -4.788, 13.333], [-5.35, -1.721, 13.858], [-5.347, -7.885, 13.84], [-1.376, -4.791, 13.344], [-1.356, -1.717, 13.849], [-1.356, -7.885, 13.836], [-3.352, -6.445, 14.951], [-3.35, -3.161, 14.954], [-3.381, 0.004, 14.732], [-8.405, -2.44, 15.971], [-8.409, -7.192, 15.966], [-4.993, -2.362, 15.964], [-4.99, -7.28, 15.953], [-6.658, -4.824, 16.371], [-6.764, -0.013, 16.68], [-10.124, -4.825, 16.869], [-9.951, -0.024, 16.921], [-8.3, -4.82, 18.793], [-8.315, -0.022, 18.913], [-5.108, -4.814, 18.841], [-5.054, -0.026, 18.838], [-6.697, -2.434, 18.34], [-6.688, -7.195, 18.34], [-10.047, -2.421, 18.566], [-10.056, -7.217, 18.57], [-8.372, -2.426, 21.042], [-8.372, -7.223, 21.042], [-5.016, -2.426, 21.042], [-5.016, -7.223, 21.042], [-6.694, -4.825, 21.042], [-6.694, -0.028, 21.042], [-10.05, -4.825, 21.042], [-10.05, -0.028, 21.042], [-8.372, -4.825, 23.367], [-8.372, -0.028, 23.367], [-5.016, -4.825, 23.367], [-5.016, -0.028, 23.367], [-6.694, -2.426, 23.367], [-6.694, -7.223, 23.367], [-10.05, -2.426, 23.367], [-10.05, -7.223, 23.367]]}, "structure_relaxed_by_DFT": {"cell_angstrom": [[-6.712, 0.0, 0.0], [0.0, -9.592, 0.0], [0.0, 0.0, 28.867]], "elements": ["O", "O", "O", "Sn", "Sn", "Sn", "Sn", "Sn", "Sn", "O", "O", "O", "O", "O", "O", "O", "O", "O", "O", "O", "O", "Sn", "Sn", "Sn", "Sn", "Sn", "Sn", "O", "O", "O", "O", "O", "O", "O", "O", "O", "O", "O", "O", "Sn", "Sn", "Sn", "Sn", "Sn", "Sn", "O", "O", "O", "O", "O", "O", "O", "O", "O", "Mg", "Mg", "Mg", "Mg", "Ag", "Ag", "Ag", "Ag", "Mg", "Mg", "Mg", "Mg", "Ag", "Ag", "Ag", "Ag", "Mg", "Mg", "Mg", "Mg", "Ag", "Ag", "Ag", "Ag", "Mg", "Mg", "Mg", "Mg", "Ag", "Ag", "Ag", "Ag"], "positions_angstrom": [[-3.357, -6.395, 5.5], [-3.357, -3.197, 5.5], [-3.357, 0.0, 5.5], [-0.0, -6.395, 6.886], [-0.0, -3.198, 6.886], [-0.0, -0.0, 6.886], [-3.356, -4.796, 6.672], [-3.356, -1.599, 6.672], [-3.356, -7.994, 6.672], [-5.468, -4.796, 6.657], [-5.468, -1.599, 6.657], [-5.468, -7.994, 6.657], [-1.244, -4.796, 6.657], [-1.244, -1.599, 6.657], [-1.244, -7.994, 6.657], [-3.355, -6.395, 8.12], [-3.355, -3.198, 8.12], [-3.355, -0.0, 8.12], [-0.0, -6.395, 8.879], [-0.0, -3.197, 8.879], [-0.0, 0.0, 8.879], [-3.356, -6.395, 10.178], [-3.356, -3.197, 10.178], [-3.356, 0.0, 10.178], [0.0, -4.796, 10.178], [0.0, -1.599, 10.178], [0.0, -7.994, 10.178], [-2.052, -4.796, 10.178], [-2.052, -1.599, 10.178], [-2.052, -7.994, 10.178], [-4.66, -4.796, 10.178], [-4.66, -1.599, 10.178], [-4.66, -7.994, 10.178], [0.002, -6.421, 11.499], [0.003, -3.176, 11.514], [0.002, 0.002, 11.628], [-3.357, -6.405, 12.217], [-3.358, -3.196, 12.218], [-3.358, 0.001, 12.167], [0.001, -6.332, 13.541], [0.003, -3.279, 13.572], [-0.002, -0.008, 13.831], [-3.354, -4.8, 13.527], [-3.354, -1.588, 13.416], [-3.355, -8.008, 13.421], [-5.332, -4.811, 13.355], [-5.349, -1.699, 13.807], [-5.353, -7.888, 13.818], [-1.377, -4.81, 13.351], [-1.359, -1.699, 13.793], [-1.356, -7.889, 13.806], [-3.353, -6.45, 14.932], [-3.352, -3.148, 14.928], [-3.36, -0.002, 14.7], [-8.405, -2.412, 15.968], [-8.406, -7.184, 15.969], [-5.006, -2.38, 15.96], [-5.007, -7.212, 15.965], [-6.697, -4.797, 16.317], [-6.734, 0.001, 16.612], [-10.068, -4.798, 16.856], [-10.013, -0.007, 16.857], [-8.278, -4.809, 18.756], [-8.32, -0.016, 18.826], [-5.126, -4.812, 18.763], [-5.071, -0.014, 18.791], [-6.696, -2.413, 18.392], [-6.699, -7.197, 18.386], [-10.056, -2.389, 18.532], [-10.053, -7.225, 18.532], [-8.375, -2.426, 20.976], [-8.375, -7.222, 20.976], [-5.019, -2.426, 20.976], [-5.019, -7.222, 20.976], [-6.697, -4.824, 20.976], [-6.697, -0.028, 20.976], [-10.053, -4.824, 20.976], [-10.053, -0.028, 20.976], [-8.375, -4.824, 23.3], [-8.375, -0.028, 23.3], [-5.019, -4.824, 23.3], [-5.019, -0.028, 23.3], [-6.697, -2.426, 23.3], [-6.697, -7.222, 23.3], [-10.053, -2.426, 23.3], [-10.053, -7.222, 23.3]]}, "notes_on_the_results": {"known_limit": "The work to part is the strained film's, while the metal's surface energy is the unstrained one. The contact angle, the cap on the work of adhesion and any interface energy therefore mix the two, and may be biased where the strain changes the film's area by over 5%, as it does in this cell. The size of that bias wasn't calculated. The size of a negative barrier is unsure. Such a value says only that this method finds no barrier, with r²SCAN+rVV10's Fermi level above even HSE06's bulk conduction edge. Electrons can then enter the ceramic and bend its bands over 1 to 3 nm, so the value depends on the depth at which it's read, which here is the middle of a thin slab. On TiO₂ and titanates, and less so on NaTaO₃ and WO₃, a negative value may come more from the line-up than from bending, as it depends on which atoms place the edge. Which atoms place the edge correctly wasn't established.", "warnings": ["By PET-MAD's energies of known phases, these two would react, by 0.78 eV an atom. This is their contact before any new phase has grown."]}, "run_times": ["search of a film's placings with PET-MAD (86 atoms): 88 s on 16 vCPUs (AMD EPYC).", "r²SCAN+rVV10 relaxation of a slab, 5 runs (32 to 86 atoms): 43 to 260 s each on 16 vCPUs (Intel Xeon).", "r²SCAN+rVV10 levels of a slab (86 atoms): 133 s on 16 vCPUs (Intel Xeon)."]}